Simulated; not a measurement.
{"subject": "A step of wet etching: the Si–O bond of Si(OH)₂F–OSiH₃, attacked in water by F⁻, with 2 further water molecules", "context": "The cluster is a free molecule that stands for one site of SiO₂, with no lattice to hold it. The etchant is met in ammonium fluoride and buffered HF. Clusters and etchants are crossed systematically, so this needn't be a workable etch, and one step's rate isn't a film's etch rate.", "cluster_smiles": "O[Si:1](O)(F)[O:2][SiH3]", "etchant_smiles": "[F-:3]", "numbered_atoms": "1 is the centre, 2 leaves it, and 3 or an atom like it attacks. Protons on N, O, S and halogens are free to move, so the names are of the starting forms.", "total_charge": -1, "method": {"search": "A learned potential (OrbMol-v2), with a correction for the solvent that we fitted to DFT, searched at random for the complexes, intermediates and saddles, with protons passing directly or by way of the other molecules. It kept only paths on which the named etchant breaks the named bond, though a water may bind the centre too, and which leave the cluster's other bonds whole. So an attack by another of the molecules, on another bond or on a capping group may be faster. Most of that search ran on a quicker network that we taught to copy the potential, which then refined the lowest. All structures are closed shells, so no path by way of radicals, or of the solid's own electrons and holes, was searched.", "structures_and_vibrations": "B3LYP-D4 in PySCF, in a C-PCM continuum of water with SMD's radii (but at least 2 Å for metals), then converged the lowest candidates, followed each saddle downhill to both its ends by relaxations in short steps, and gave the vibrations, by differences of its forces. Its basis is def2-SVP on H to F, and def2-TZVP on heavier atoms without the main groups' f functions, with diffuse functions on N, chalcogens and halogens. Every structure, vibration and energy here is from DFT or beyond. ", "energies": "Final energies are single points by PySCF, in the def2-TZVPD basis with density fitting, in SMD's continuum of water at 25 °C, with SMD18's radii for Br and I and at least 2 Å for each metal. Elements past Kr have def2's scalar-relativistic core potentials, and there is no other relativity, no spin–orbit coupling and no counterpoise correction. The second continuum is C-PCM, with 1.2 times the van der Waals radii (1.32 Å for H, and at least 2.4 Å for metals) and no surface tensions. The values in a vacuum are on the same structures. There most ions with two or more negative charges don't bind their last electrons, which only the basis holds in. CCSD(T) is a composite estimate of its basis limit in a vacuum, with ωB97M-V's solvation energy added: Hartree–Fock in quadruple zeta, MP2's correlation extrapolated from triple and quadruple zeta (both by PySCF), and Psi4's DLPNO-CCSD(T) less its local MP2 in triple zeta, with its normal cut-offs, but for a tight one on pairs and looser ones on triples. The bases are jun-cc-pV(n+d)Z for H, B to F and Al to Cl, cc-pwCVnZ for the d block, and aug-cc-pwCVnZ less its highest diffuse shell for the heavier p block, with core potentials from Cu on. The d block's outer cores and the heavier p block's d shells are correlated, and other cores are frozen. On 14 small reactions of ours, the local approximation was 0.014 eV (0.6% of their mean size) from canonical CCSD(T) on average, and at most 0.04 eV (3%), and bound every complex a little too weakly.", "charges_and_bond_orders": "Charges, Wiberg's bond orders (both in intrinsic atomic orbitals) and frontier levels are ωB97M-V's in SMD. Atoms are numbered by their lines in that point's own structure, and angles are in degrees.", "free_energies": "A free energy adds to each method's energy the zero-point and thermal terms of a rigid rotor and harmonic oscillator, with Grimme's free-rotor entropy for soft modes, at 1 mol/L. Each state is the lowest arrangement that was found for it, with no symmetry number or entropy of conformers, so values are for one bond. Changes of conformer and of hydrogen bonds, the moves of protons away from an intermediate's centre or within the reactants' and products' complexes, and a metal's uptake of water are all taken to be fast.", "barriers_and_rates": "The barrier is the largest rise in free energy along the path, from the separate reactants, their complex, or any intermediate that is reached before that rise's top. B3LYP-D4, with estimated thermal terms, judges which minima off the path are so reached. But where such a minimum seemed deep enough to raise the barrier, and its way in lay within about 30 kJ/mol of that top, ωB97M-V at 25 °C settles it for all methods. Every method's barrier is along the path that is lowest by ωB97M-V, which needn't be its own lowest. Rates are Eyring's, with no tunnelling or recrossing. The continuum is that of pure water at 25 °C at every temperature, which is a rough stand-in for a hot or concentrated bath, and its own entropy is counted in the energy. Bringing molecules together costs a gas's entropy here, so a barrier from the separate reactants probably grows too fast with temperature, by roughly 15 kJ/mol in 100 K, and these rates give no reliable activation energy."}, "known_errors": "These calculations missed their check against measurements, in every method. On 31 measured rates of molecules in water, ωB97M-V's barriers are 13 kJ/mol (17%) off on average, which is over a hundredfold in rate. It orders 49 of 53 clearly different pairs of molecules' rates rightly, but its differences are about as far off as the measured ones are large. Against 19 etch rates of Si, Ge and their compounds, each taken as one site's barrier, it's 27 kJ/mol (30%) off, and orders only 16 of 21 clear pairs rightly, so it doesn't predict selectivities. Its 22 activation energies are 30 kJ/mol (51%) too low on average. No molecule tested an oxidation, fluoride's attack on Si, or any bond of Si or Ge but Si–O, and nothing tested HfO₂, ZrO₂, a low-k film or any III–V compound but AlN. For Si–O bonds, ωB97M-V's barriers are 13 kJ/mol (19%) too high on average for four methylsiloxanes with H₃O⁺ and OH⁻, but 30 (30%) too low against six etch rates of silica. In our own tests, three new searches in place of the one, with an earlier and less thorough way of following them up, moved 102 barriers by 4 kJ/mol (6%) on average, 13 of them by over 10, and by at most 26. Converging and vibrating the structures again in a triple-zeta basis on every atom moved 21 smaller cases' barriers by 1.2 kJ/mol (1.4%) on average, and by at most 4. The forces leave out the grid's response. Adding it, on a finer grid, moved 34 structures' free energies by 0.3 kJ/mol on average (0.4% of a typical barrier), and by at most 3.", "separate_reactants": {"about": "The zero of every level is the cluster alone at 1 mol/L, and the etchant together with its waters at 1 mol/L, each in the continuum.", "cluster": {"centre": "Si2", "centre's_charge": 2.03, "centre's_neighbours": [{"atoms": "Si2–O5", "group": "O(Si), which leaves", "length_ang": 1.601, "bond_order": 0.75, "charge": -1.02, "hydrogen_bonds_accepted": 0}, {"atoms": "Si2–O1", "group": "OH", "length_ang": 1.622, "bond_order": 0.77, "charge": -0.91, "hydrogen_bonds_accepted": 0, "angle_from_the_leaving_atom": 113}, {"atoms": "Si2–O3", "group": "OH", "length_ang": 1.62, "bond_order": 0.77, "charge": -0.91, "hydrogen_bonds_accepted": 0, "angle_from_the_leaving_atom": 109}, {"atoms": "Si2–F4", "group": "F", "length_ang": 1.611, "bond_order": 0.62, "charge": -0.59, "hydrogen_bonds_accepted": 0, "angle_from_the_leaving_atom": 107}], "highest_filled_eV": -11.373, "lowest_empty_eV": 0.613, "imaginary_modes_counted_as_real_per_cm": ["38i"]}, "etchant_with_its_waters": {"molecules": "F⁻ + 2 H₂O", "highest_filled_eV": -10.877, "imaginary_modes_counted_as_real_per_cm": ["32i"]}}, "mechanism": "associative: the centre takes a new group, and the bond breaks afterwards", "lowest_path_found": [{"point": "the reactants' complex", "molecules": "Si₂H₅O₃F + F⁻ + 2 H₂O", "free_energy_at_25_C_kJ_per_mol": {"ωB97M-V": -3.9, "PBE0-D3(BJ)": -7.4, "r²SCAN-D4": -12.9, "LC-ωPBE-D3(BJ)": -0.1, "CCSD(T)": -1.9, "ωB97M-V in C-PCM": -6.5}, "energy_without_thermal_terms_by_ωB97M-V_kJ_per_mol": -66.3, "centre": "Si2", "centre's_charge": 1.99, "centre's_neighbours": [{"atoms": "Si2–O5", "group": "O(Si), which leaves", "length_ang": 1.61, "bond_order": 0.74, "charge": -1.02, "hydrogen_bonds_accepted": 0}, {"atoms": "Si2–O1", "group": "OH", "length_ang": 1.62, "bond_order": 0.79, "charge": -0.95, "hydrogen_bonds_accepted": 0, "angle_from_the_leaving_atom": 110}, {"atoms": "Si2–O3", "group": "OH", "length_ang": 1.612, "bond_order": 0.81, "charge": -0.96, "hydrogen_bonds_accepted": 0, "angle_from_the_leaving_atom": 110}, {"atoms": "Si2–F4", "group": "F", "length_ang": 1.625, "bond_order": 0.59, "charge": -0.59, "hydrogen_bonds_accepted": 0, "angle_from_the_leaving_atom": 106}]}, {"point": "saddle 1", "what": "Between the two ends of its descents, Si2–F7 forms.", "unstable_mode_per_cm": "159i", "that_mode_mostly_changes": ["Si2–F7"], "free_energy_at_25_C_kJ_per_mol": {"ωB97M-V": 2.8, "PBE0-D3(BJ)": 9.7, "r²SCAN-D4": -0.6, "LC-ωPBE-D3(BJ)": 11.9, "CCSD(T)": 7.6, "ωB97M-V in C-PCM": 4.3}, "energy_without_thermal_terms_by_ωB97M-V_kJ_per_mol": -63.7, "centre": "Si2", "centre's_charge": 1.97, "centre's_neighbours": [{"atoms": "Si2–O5", "group": "O(Si), which leaves", "length_ang": 1.632, "bond_order": 0.71, "charge": -1.02, "hydrogen_bonds_accepted": 0}, {"atoms": "Si2–O1", "group": "OH", "length_ang": 1.632, "bond_order": 0.77, "charge": -0.93, "hydrogen_bonds_accepted": 0, "angle_from_the_leaving_atom": 117}, {"atoms": "Si2–O3", "group": "OH", "length_ang": 1.643, "bond_order": 0.74, "charge": -0.92, "hydrogen_bonds_accepted": 0, "angle_from_the_leaving_atom": 118}, {"atoms": "Si2–F4", "group": "F", "length_ang": 1.637, "bond_order": 0.56, "charge": -0.62, "hydrogen_bonds_accepted": 0, "angle_from_the_leaving_atom": 100}, {"atoms": "Si2–F7", "group": "F", "length_ang": 2.312, "bond_order": 0.17, "charge": -0.66, "hydrogen_bonds_accepted": 2, "angle_from_the_leaving_atom": 81}]}, {"point": "intermediate 1", "what": "an adduct", "molecules": "Si₂H₅O₃F₂⁻ + 2 H₂O", "free_energy_at_25_C_kJ_per_mol": {"ωB97M-V": -15.5, "PBE0-D3(BJ)": -8.6, "r²SCAN-D4": -17.5, "LC-ωPBE-D3(BJ)": -6.6, "CCSD(T)": -14.8, "ωB97M-V in C-PCM": -18.2}, "energy_without_thermal_terms_by_ωB97M-V_kJ_per_mol": -88.8, "centre": "Si2", "centre's_charge": 1.95, "centre's_neighbours": [{"atoms": "Si2–O5", "group": "O(Si), which leaves", "length_ang": 1.668, "bond_order": 0.67, "charge": -1.03, "hydrogen_bonds_accepted": 0}, {"atoms": "Si2–O1", "group": "OH", "length_ang": 1.683, "bond_order": 0.68, "charge": -0.89, "hydrogen_bonds_accepted": 1, "angle_from_the_leaving_atom": 120}, {"atoms": "Si2–O3", "group": "OH", "length_ang": 1.685, "bond_order": 0.67, "charge": -0.89, "hydrogen_bonds_accepted": 1, "angle_from_the_leaving_atom": 119}, {"atoms": "Si2–F4", "group": "F", "length_ang": 1.693, "bond_order": 0.49, "charge": -0.66, "hydrogen_bonds_accepted": 0, "angle_from_the_leaving_atom": 91}, {"atoms": "Si2–F7", "group": "F", "length_ang": 1.749, "bond_order": 0.46, "charge": -0.66, "hydrogen_bonds_accepted": 0, "angle_from_the_leaving_atom": 91}]}, {"point": "saddle 2", "what": "Between the two ends of its descents, Si2–O5 breaks.", "unstable_mode_per_cm": "130i", "that_mode_mostly_changes": ["Si2–O5"], "free_energy_at_25_C_kJ_per_mol": {"ωB97M-V": 39.4, "PBE0-D3(BJ)": 40.2, "r²SCAN-D4": 28.2, "LC-ωPBE-D3(BJ)": 50.1, "CCSD(T)": 39.7, "ωB97M-V in C-PCM": 36.7}, "energy_without_thermal_terms_by_ωB97M-V_kJ_per_mol": -25.0, "centre": "Si2", "centre's_charge": 2.02, "centre's_neighbours": [{"atoms": "Si2–O5", "group": "O(Si), which leaves", "length_ang": 2.539, "bond_order": 0.14, "charge": -1.05, "hydrogen_bonds_accepted": 2}, {"atoms": "Si2–O1", "group": "OH", "length_ang": 1.611, "bond_order": 0.81, "charge": -0.93, "hydrogen_bonds_accepted": 0, "angle_from_the_leaving_atom": 85}, {"atoms": "Si2–O3", "group": "OH", "length_ang": 1.628, "bond_order": 0.77, "charge": -0.92, "hydrogen_bonds_accepted": 0, "angle_from_the_leaving_atom": 75}, {"atoms": "Si2–F4", "group": "F", "length_ang": 1.623, "bond_order": 0.59, "charge": -0.61, "hydrogen_bonds_accepted": 0, "angle_from_the_leaving_atom": 174}, {"atoms": "Si2–F7", "group": "F", "length_ang": 1.611, "bond_order": 0.61, "charge": -0.58, "hydrogen_bonds_accepted": 0, "angle_from_the_leaving_atom": 80}]}, {"point": "the products' complex", "molecules": "SiH₃O₃F₂⁻ + SiH₄O + H₂O", "free_energy_at_25_C_kJ_per_mol": {"ωB97M-V": -4.0, "PBE0-D3(BJ)": 0.9, "r²SCAN-D4": -7.4, "LC-ωPBE-D3(BJ)": 4.4, "CCSD(T)": -3.5, "ωB97M-V in C-PCM": -5.5}, "energy_without_thermal_terms_by_ωB97M-V_kJ_per_mol": -76.9, "centre": "Si2", "centre's_charge": 1.95, "centre's_neighbours": [{"atoms": "Si2–O5", "group": "OH(Si), which leaves", "length_ang": 3.755, "bond_order": 0, "charge": -0.91, "hydrogen_bonds_accepted": 1}, {"atoms": "Si2–O1", "group": "OH", "length_ang": 1.685, "bond_order": 0.67, "charge": -0.9, "hydrogen_bonds_accepted": 1}, {"atoms": "Si2–O3", "group": "OH", "length_ang": 1.674, "bond_order": 0.71, "charge": -0.93, "hydrogen_bonds_accepted": 0}, {"atoms": "Si2–F4", "group": "F", "length_ang": 1.693, "bond_order": 0.49, "charge": -0.66, "hydrogen_bonds_accepted": 0}, {"atoms": "Si2–F7", "group": "F", "length_ang": 1.74, "bond_order": 0.47, "charge": -0.67, "hydrogen_bonds_accepted": 0}, {"atoms": "Si2–O9", "group": "OH", "length_ang": 1.692, "bond_order": 0.65, "charge": -0.88, "hydrogen_bonds_accepted": 1}]}], "barrier": {"at_25_C_kJ_per_mol": {"ωB97M-V": 55.0, "PBE0-D3(BJ)": 48.9, "r²SCAN-D4": 45.6, "LC-ωPBE-D3(BJ)": 56.6, "CCSD(T)": 54.5, "ωB97M-V in C-PCM": 54.9}, "range_over_the_methods_kJ_per_mol": 11.0, "that_range_as_percent_of_ωB97M-V's_barrier": 20, "by_ωB97M-V_it_runs": "from intermediate 1 to saddle 2", "its_parts_by_ωB97M-V_kJ_per_mol": {"energy_in_a_vacuum": 34.9, "the_continuum": 28.8, "zero_point_energy": -7.1, "thermal_enthalpy": 0.0, "minus_T_times_entropy": -1.7}, "the_same_rise_by_the_structures'_B3LYP-D4_kJ_per_mol": 50.4}, "rates": [{"celsius": 25, "barrier_by_ωB97M-V_kJ_per_mol": 55.0, "log10_of_the_rate_per_second_with_1_mol_per_L_of_etchant": {"ωB97M-V": 3.2, "PBE0-D3(BJ)": 4.2, "r²SCAN-D4": 4.8, "LC-ωPBE-D3(BJ)": 2.9, "CCSD(T)": 3.2, "ωB97M-V in C-PCM": 3.2}, "log10_of_the_dilute_rate_constant_from_the_separate_reactants_by_ωB97M-V_L_per_mol_s": 5.9}, {"celsius": 80, "barrier_by_ωB97M-V_kJ_per_mol": 55.0, "log10_of_the_rate_per_second_with_1_mol_per_L_of_etchant": {"ωB97M-V": 4.7, "PBE0-D3(BJ)": 5.4, "r²SCAN-D4": 6.1, "LC-ωPBE-D3(BJ)": 3.9, "CCSD(T)": 4.8, "ωB97M-V in C-PCM": 4.7}}], "net_reaction": {"about": "That bond's reaction with the neutral reagent, between separate molecules in the continuum with no explicit water, each at 1 mol/L but for water, which is pure. Against eight measured equilibria, ωB97M-V's net reactions are 28 kJ/mol (109%) too favourable for the four in which HF replaces a borate's OH, and 6 (47%) off on average for the rest. Against the NBS tables (Wagman et al., J. Phys. Chem. Ref. Data 11, Suppl. 2, 1982), ωB97M-V in SMD hydrates a lone HF 14 kJ/mol (43%) too weakly, and a water 4 kJ/mol (16%) too strongly, which by itself makes the side with HF too high.", "smiles": "F + O[Si](O)(F)O[SiH3] >> O[SiH3] + O[Si](O)(F)F", "free_energy_at_25_C_kJ_per_mol": {"ωB97M-V": -25.3, "PBE0-D3(BJ)": -23.9, "r²SCAN-D4": -28.9, "LC-ωPBE-D3(BJ)": -22.0, "CCSD(T)": -24.2, "ωB97M-V in C-PCM": -21.9}, "energy_without_thermal_terms_by_ωB97M-V_kJ_per_mol": -19.7}, "starts_in_the_search": 11136, "series": ["Si–OSiH₃, with OH or F on the centre, in which what changes is the number of F groups on the centre", "Si(OH)₂F–OSiH₃ with each etchant"], "structures_ang": {"the separate cluster": ["O -0.941 -0.602 2.108", "Si -0.196 0.343 1.020", "O 1.367 0.497 1.417", "F -0.907 1.789 1.046", "O -0.298 -0.211 -0.478", "Si 0.208 -0.415 -2.037", "H -1.900 -0.738 2.070", "H 1.624 0.772 2.311", "H -0.472 0.583 -2.893", "H -0.159 -1.785 -2.459", "H 1.676 -0.231 -2.105"], "the reactants' complex": ["O 0.723 1.053 0.430", "Si -0.457 0.323 -0.406", "O -1.246 -0.829 0.399", "F 0.224 -0.361 -1.714", "O -1.497 1.414 -0.970", "Si -1.972 2.976 -1.192", "F 0.280 -2.481 1.502", "O 1.950 -0.603 2.118", "O 1.415 -3.147 -0.796", "H 1.253 0.492 1.069", "H -0.682 -1.535 0.871", "H -1.620 3.398 -2.568", "H -1.294 3.853 -0.208", "H -3.439 3.043 -1.006", "H 1.366 -1.397 1.942", "H 2.835 -0.864 1.820", "H 0.997 -2.931 0.077", "H 1.164 -2.405 -1.367"], "saddle 1": ["O -2.241 0.898 0.093", "Si -1.639 -0.575 -0.264", "O -1.477 -1.700 0.923", "F -2.975 -1.213 -0.961", "O -0.605 -0.654 -1.525", "Si 0.950 -0.222 -1.877", "F 0.273 0.184 0.791", "O -0.332 2.647 1.128", "O 2.109 -1.370 1.849", "H -1.640 1.590 0.451", "H -0.708 -1.533 1.490", "H 1.195 1.221 -1.654", "H 1.109 -0.497 -3.328", "H 1.937 -1.045 -1.144", "H 0.069 3.193 0.435", "H 0.106 1.757 1.047", "H 2.431 -1.913 1.114", "H 1.439 -0.769 1.432"], "intermediate 1": ["O -0.310 -0.153 1.599", "Si -0.393 -0.073 -0.080", "O 1.008 -0.010 -1.015", "F -0.365 1.617 0.023", "O -1.882 -0.045 -0.830", "Si -2.896 -1.209 -1.395", "F -0.360 -1.820 -0.163", "O 3.070 1.491 0.017", "O 1.936 1.245 2.603", "H -0.298 -1.061 1.936", "H 1.332 -0.883 -1.280", "H -3.347 -2.121 -0.314", "H -2.271 -2.009 -2.477", "H -4.084 -0.513 -1.950", "H 2.338 0.989 -0.417", "H 3.003 2.389 -0.342", "H 1.120 0.772 2.333", "H 2.400 1.396 1.751"], "saddle 2": ["O 1.614 -1.353 -0.944", "Si 1.440 0.165 -1.455", "O 0.081 0.691 -2.180", "F 2.457 0.181 -2.720", "O -0.284 0.358 0.398", "Si -0.290 1.651 1.370", "F 2.162 1.256 -0.516", "O 0.346 -1.979 1.323", "O -2.620 -0.805 -0.262", "H 1.157 -1.681 -0.122", "H -0.624 0.759 -1.508", "H -0.211 2.938 0.615", "H -1.540 1.722 2.189", "H 0.846 1.653 2.341", "H -0.404 -2.583 1.213", "H -0.013 -1.063 1.102", "H -2.360 -1.540 -0.836", "H -1.759 -0.371 -0.009"], "the products' complex": ["O 2.291 0.055 -0.607", "Si 1.414 1.371 -0.026", "O 2.188 2.738 0.550", "F 1.460 0.694 1.525", "O -1.349 -1.019 0.845", "Si -2.879 -1.423 0.369", "F 1.336 2.050 -1.626", "O 1.022 -2.383 0.043", "O -0.274 1.265 0.011", "H 2.459 0.097 -1.560", "H 0.163 -2.028 0.349", "H -3.879 -0.457 0.891", "H -2.992 -1.461 -1.113", "H -3.151 -2.770 0.922", "H -0.976 -0.138 0.556", "H -0.700 1.575 -0.802", "H 1.529 -1.576 -0.194", "H 2.338 3.409 -0.132"]}, "run_times": ["search by a learned potential (OrbMol-v2) plus a model of solvation, 2 runs (11 to 18 atoms): 97 to 949 s each on 16 vCPUs (AMD EPYC).", "convergence of saddles, with the descents to their ends, by B3LYP-D4 in C-PCM water, in PySCF, 2 runs (18 atoms): 304 to 315 s each on 8 vCPUs (AMD EPYC, Intel Xeon).", "relaxation of the lowest candidates by B3LYP-D4 in C-PCM water, in PySCF, 3 runs (18 atoms): 182 to 330 s each on 8 vCPUs (AMD EPYC, Intel Xeon).", "vibrations by B3LYP-D4 in C-PCM water, in PySCF, 5 runs (18 atoms): 235 to 265 s each on 16 vCPUs (AMD EPYC, Intel Xeon).", "relaxation of the lowest candidates by B3LYP-D4 in C-PCM water, in PySCF, 5 runs (2 to 11 atoms): 12 to 236 s each on 4 vCPUs (AMD EPYC, Intel Xeon).", "vibrations by B3LYP-D4 in C-PCM water, in PySCF, 5 runs (2 to 11 atoms): 7 to 245 s each on 4 vCPUs (AMD EPYC).", "search by a learned potential (OrbMol-v2) plus a model of solvation, 4 runs (2 to 7 atoms): 11 to 398 s each on 4 vCPUs (AMD EPYC).", "def2-TZVPD single points in PySCF, in four functionals in SMD water, and in ωB97M-V also in C-PCM and a vacuum, 10 runs (2 to 18 atoms): 11 to 444 s each on 4 vCPUs (AMD EPYC)."]}